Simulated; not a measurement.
{"material": "In₀.₀₆₂₅Al₀.₉₃₇₅N/In₀.₁₈₇₅Ga₀.₈₁₂₅N on GaN(0001)", "family": "junctions of wurtzite nitrides and oxides", "design": {"substrate": "GaN", "face": "0001", "first": "In0.0625Al0.9375N", "second": "In0.1875Ga0.8125N"}, "junction": "In₀.₀₆₂₅Al₀.₉₃₇₅N/In₀.₁₈₇₅Ga₀.₈₁₂₅N on GaN(0001)", "substrate": "GaN", "face": "0001", "method": "VASP 6.6.1, with our DFT code for larger cells. Each layer is strained to the substrate's lattice and relaxed in r²SCAN+rVV10. Its band edges are HSE06's, plus the shift that spin–orbit coupling gives the valence edge in r²SCAN. In the second layer, the runs without and with the coupling were repeated with a tighter solver, and the shift is from those. A superlattice of the two, relaxed in r²SCAN, lines them up. An alloy's conduction edge is the centre of its lowest unfolded valley. For the second layer, our DFT code then relaxed the small cell and several random ones of 256 atoms in r²SCAN+rVV10, under the same strain, and calculated their levels in HSE06. The random cells' mean edges take the place of the small cell's. They are lined up with that cell by the mean potential at their atoms. The two programs' energies are matched at the small cell's highest filled and lowest empty levels, and our DFT code's unfolded weights are scaled to match VASP's in the small cell. The superlattice, the spin–orbit shift and the structures that are shown are the small cell's.", "check_against_measurements": {"summary": "Against ten measured wurtzite junctions, all with GaN or ZnO as one side, changes in the barrier for holes were worse than predicting none. That comes from ScAlN on GaN, which missed a second-hand value (Jin et al., 2020, as quoted by Lonergan et al., 2026) by 0.79 eV. Our DFT code gives the same barrier within 0.01, and the cause is unchecked. Scandium was left out of these rules after that was seen. The other nine missed by 0.07 on average, where their measured barriers average only 0.11 and none is over 0.25, so they miss the bar too. Of four barriers for electrons, two came out at about half the measured value, and one at over twice it. Larger barriers are unchecked, and the gaps weren't scored.", "properties": {"barrier for electrons": {"bar": "missed, with only four measured junctions against the six needed, which were 0.18 eV off on barriers that average 0.33", "least_change_taken_as_resolved": "0.35 eV"}, "barrier for holes": {"bar": "missed, with an error in a change of 0.25 eV, or 0.09 without one junction with scandium, where predicting no change has 0.17 and the bar is half of that", "least_change_taken_as_resolved": "0.35 eV"}}, "failed": {"barrier for holes, counting one junction with scandium, which was then left out of the family": "an error in a change of 0.25 eV, against a bar of 0.09 and 0.17 for predicting no change"}}, "limits": "The atoms are at rest and the interfaces abrupt. Each layer is taken as coherent and uniform, whether or not it could be grown so. This method's gaps are mostly too small, by up to about 0.3 eV in cubic III–V compounds, 0.5 in cubic II–VI ones and 0.9 in ZnO, so it can close a narrow gap that is really open. On this polar face the layers' polarisation gives them fields. The barriers are the steps at the interfaces, without those. In the second layer, the small cell lines indium up in a chain, which tends to lift and split its top valence levels. That is why the edges are from larger cells. The splitting and the structures that are shown, the superlattice's too, have the chain, and aren't the random alloy's. The random cells' standard errors are only from the scatter between them, and their edges aren't known to have converged with their size. The alloy of the first layer has only its small cell. An alloy's small cell can split its top valence bands without any strain, which lifts its valence edge. The small cell also mixes the valleys, so the conduction edge can lie 0.3 eV or more above the cell's lowest level, and is then uncertain by about 0.1. The line-up is the mean over two cuts of the alloy's cell, of which the first is shown. The check against measurements was made without the larger cells or the tighter solver, so it doesn't test those steps.", "definition": "A barrier is the step in energy that a carrier meets in passing from the first layer into the second, as the mean of the superlattice's two interfaces. For electrons it is the second layer's conduction edge less the first's, and for holes the first layer's valence edge less the second's.", "barriers_eV": {"HSE06": {"electrons": -1.497, "holes": -0.705}, "HSE06 with spin–orbit coupling": {"electrons": -1.497, "holes": -0.703}}, "alignment_as_calculated": "of type I, with both carriers in the second layer", "fields_along_0001_in_the_superlattices_layers_MV_per_cm": [7.8, -6.0], "first_layer": {"material": "In0.0625Al0.9375N", "cell": "one special quasirandom structure of 32 atoms", "unstrained_a_by_Vegards_law_A": 3.129, "mean_strain_in_plane_percent": 1.69, "strain_along_growth_axis_percent": -0.89, "mean_tensile_stress_in_plane_GPa": 7.5, "mean_bond_lengths_A": {"Al–N": 1.911, "In–N": 2.098}, "band_gap_eV": {"HSE06": 4.718, "HSE06 with spin–orbit coupling": 4.718}, "HSE06_valleys_above_conduction_edge_eV": {"Γ": [0.0], "U": [1.27, 1.27, 1.27], "K": [1.58], "M": [1.94, 1.94, 1.94]}, "r2SCAN_splitting_of_top_two_valence_bands_by_strain_and_the_cells_low_symmetry_eV": 0.14, "structure_before_relaxing": {"cell_A": [[6.364, 0.0, 0.0], [-3.182, 5.511, 0.0], [0.0, 0.0, 9.933]], "symbols": ["In", "N", "Al", "N", "Al", "N", "Al", "N", "Al", "N", "Al", "N", "Al", "N", "Al", "N", "Al", "N", "Al", "N", "Al", "N", "Al", "N", "Al", "N", "Al", "N", "Al", "N", "Al", "N"], "positions_A": [[0.0, 1.837, 1.242], [0.0, 1.837, 3.104], [1.591, 0.919, 3.725], [1.591, 0.919, 0.621], [0.0, 1.837, 6.208], [0.0, 1.837, 8.071], [1.591, 0.919, 8.692], [1.591, 0.919, 5.588], [-1.591, 4.593, 1.242], [-1.591, 4.593, 3.104], [0.0, 3.674, 3.725], [0.0, 3.674, 0.621], [-1.591, 4.593, 6.208], [-1.591, 4.593, 8.071], [0.0, 3.674, 8.692], [0.0, 3.674, 5.588], [3.182, 1.837, 1.242], [3.182, 1.837, 3.104], [4.773, 0.919, 3.725], [4.773, 0.919, 0.621], [3.182, 1.837, 6.208], [3.182, 1.837, 8.071], [4.773, 0.919, 8.692], [4.773, 0.919, 5.588], [1.591, 4.593, 1.242], [1.591, 4.593, 3.104], [3.182, 3.674, 3.725], [3.182, 3.674, 0.621], [1.591, 4.593, 6.208], [1.591, 4.593, 8.071], [3.182, 3.674, 8.692], [3.182, 3.674, 5.588]]}, "structure_after_relaxing": {"cell_A": [[6.364, 0.0, 0.0], [-3.182, 5.511, 0.0], [0.0, 0.0, 9.945]], "symbols": ["In", "N", "Al", "N", "Al", "N", "Al", "N", "Al", "N", "Al", "N", "Al", "N", "Al", "N", "Al", "N", "Al", "N", "Al", "N", "Al", "N", "Al", "N", "Al", "N", "Al", "N", "Al", "N"], "positions_A": [[-0.0, 1.837, 1.216], [-0.0, 1.837, 3.35], [1.608, 0.909, 3.757], [1.719, 0.845, 0.572], [-0.0, 1.837, 6.182], [-0.0, 1.837, 8.109], [1.61, 0.907, 8.631], [1.604, 0.911, 5.653], [-1.579, 4.6, 1.208], [-1.586, 4.596, 3.134], [-0.0, 3.694, 3.757], [0.0, 3.822, 0.572], [-1.6, 4.588, 6.194], [-1.604, 4.585, 8.084], [0.0, 3.697, 8.631], [-0.0, 3.689, 5.653], [3.182, 1.823, 1.208], [3.182, 1.831, 3.134], [4.756, 0.909, 3.757], [4.645, 0.845, 0.572], [3.182, 1.847, 6.194], [3.182, 1.853, 8.084], [4.754, 0.907, 8.631], [4.76, 0.911, 5.653], [1.579, 4.6, 1.208], [1.586, 4.596, 3.134], [3.182, 3.674, 3.692], [3.182, 3.674, 0.655], [1.6, 4.588, 6.194], [1.604, 4.585, 8.084], [3.182, 3.674, 8.674], [3.182, 3.674, 5.6]]}}, "second_layer": {"material": "In0.1875Ga0.8125N", "cell": "one special quasirandom structure of 32 atoms, and 6 random cells of 256 for its edges", "unstrained_a_by_Vegards_law_A": 3.25, "mean_strain_in_plane_percent": -2.09, "strain_along_growth_axis_percent": 1.33, "mean_tensile_stress_in_plane_GPa": -8.6, "mean_bond_lengths_A": {"Ga–N": 1.942, "In–N": 2.092}, "band_gap_eV": {"HSE06": 2.515, "HSE06 with spin–orbit coupling": 2.517}, "standard_errors_of_the_random_cells_mean_eV": {"valence_edge": 0.007, "conduction_edge": 0.005, "gap": 0.012}, "small_cells_HSE06_valleys_above_its_own_conduction_edge_eV": {"Γ": [0.0], "U": [2.42, 2.39, 2.42], "K": [3.28], "M": [3.66, 3.71, 3.66]}, "small_cells_r2SCAN_splitting_of_top_two_valence_bands_by_strain_and_its_low_symmetry_eV": 0.085, "small_cells_own_highest_level_above_the_valence_edge_eV": 0.098, "structure_before_relaxing": {"cell_A": [[6.364, 0.0, 0.0], [-3.182, 5.511, 0.0], [0.0, 0.0, 10.697]], "symbols": ["In", "N", "Ga", "N", "Ga", "N", "Ga", "N", "Ga", "N", "Ga", "N", "Ga", "N", "Ga", "N", "In", "N", "Ga", "N", "Ga", "N", "Ga", "N", "Ga", "N", "In", "N", "Ga", "N", "Ga", "N"], "positions_A": [[0.0, 1.837, 1.337], [0.0, 1.837, 3.343], [1.591, 0.919, 4.011], [1.591, 0.919, 0.669], [0.0, 1.837, 6.686], [0.0, 1.837, 8.691], [1.591, 0.919, 9.36], [1.591, 0.919, 6.017], [-1.591, 4.593, 1.337], [-1.591, 4.593, 3.343], [0.0, 3.674, 4.011], [0.0, 3.674, 0.669], [-1.591, 4.593, 6.686], [-1.591, 4.593, 8.691], [0.0, 3.674, 9.36], [0.0, 3.674, 6.017], [3.182, 1.837, 1.337], [3.182, 1.837, 3.343], [4.773, 0.919, 4.011], [4.773, 0.919, 0.669], [3.182, 1.837, 6.686], [3.182, 1.837, 8.691], [4.773, 0.919, 9.36], [4.773, 0.919, 6.017], [1.591, 4.593, 1.337], [1.591, 4.593, 3.343], [3.182, 3.674, 4.011], [3.182, 3.674, 0.669], [1.591, 4.593, 6.686], [1.591, 4.593, 8.691], [3.182, 3.674, 9.36], [3.182, 3.674, 6.017]]}, "structure_after_relaxing": {"cell_A": [[6.364, 0.0, 0.0], [-3.182, 5.511, 0.0], [0.0, 0.0, 10.703]], "symbols": ["In", "N", "Ga", "N", "Ga", "N", "Ga", "N", "Ga", "N", "Ga", "N", "Ga", "N", "Ga", "N", "In", "N", "Ga", "N", "Ga", "N", "Ga", "N", "Ga", "N", "In", "N", "Ga", "N", "Ga", "N"], "positions_A": [[0.0, 1.831, 1.398], [0.0, 1.836, 3.53], [1.601, 0.894, 4.103], [1.576, 0.82, 0.508], [0.0, 1.843, 6.684], [0.0, 1.848, 8.648], [1.583, 0.909, 9.303], [1.594, 0.901, 6.061], [-1.578, 4.608, 1.277], [-1.497, 4.659, 3.253], [-0.0, 3.713, 4.037], [0.0, 3.76, 0.583], [-1.575, 4.587, 6.746], [-1.583, 4.582, 8.679], [-0.0, 3.677, 9.344], [-0.0, 3.688, 6.012], [3.182, 1.819, 1.348], [3.182, 1.734, 3.46], [4.763, 0.894, 4.103], [4.788, 0.82, 0.508], [3.182, 1.821, 6.741], [3.182, 1.839, 8.692], [4.781, 0.909, 9.303], [4.77, 0.901, 6.061], [1.578, 4.608, 1.277], [1.497, 4.659, 3.253], [3.182, 3.716, 4.077], [3.182, 3.776, 0.601], [1.575, 4.587, 6.746], [1.583, 4.582, 8.679], [3.182, 3.687, 9.339], [3.182, 3.674, 6.189]]}}, "superlattice_before_relaxing": {"cell_A": [[6.364, 0.0, 0.0], [-3.182, 5.511, 0.0], [0.0, 0.0, 30.972]], "symbols": ["In", "N", "Al", "N", "Al", "N", "Al", "N", "Al", "N", "Al", "N", "Al", "N", "Al", "N", "Al", "N", "Al", "N", "Al", "N", "Al", "N", "Al", "N", "Al", "N", "Al", "N", "Al", "N", "In", "N", "Al", "N", "Al", "N", "Al", "N", "Al", "N", "Al", "N", "Al", "N", "Al", "N", "In", "N", "Ga", "N", "Ga", "N", "Ga", "N", "Ga", "N", "Ga", "N", "Ga", "N", "Ga", "N", "In", "N", "Ga", "N", "Ga", "N", "Ga", "N", "Ga", "N", "In", "N", "Ga", "N", "Ga", "N", "In", "N", "Ga", "N", "Ga", "N", "Ga", "N", "In", "N", "Ga", "N", "Ga", "N", "In", "N"], "positions_A": [[-0.0, 1.837, 1.216], [-0.0, 1.837, 3.35], [1.608, 0.909, 3.757], [1.719, 0.845, 0.572], [-0.0, 1.837, 6.182], [-0.0, 1.837, 8.109], [1.61, 0.907, 8.631], [1.604, 0.911, 5.653], [-1.579, 4.6, 1.208], [-1.586, 4.596, 3.134], [-0.0, 3.694, 3.757], [-0.0, 3.822, 0.572], [-1.6, 4.588, 6.194], [-1.604, 4.585, 8.084], [-0.0, 3.697, 8.631], [-0.0, 3.689, 5.653], [3.182, 1.823, 1.208], [3.182, 1.831, 3.134], [4.756, 0.909, 3.757], [4.645, 0.845, 0.572], [3.182, 1.847, 6.194], [3.182, 1.853, 8.084], [4.754, 0.907, 8.631], [4.76, 0.911, 5.653], [1.579, 4.6, 1.208], [1.586, 4.596, 3.134], [3.182, 3.674, 3.692], [3.182, 3.674, 0.655], [1.6, 4.588, 6.194], [1.604, 4.585, 8.084], [3.182, 3.674, 8.674], [3.182, 3.674, 5.6], [-0.0, 1.837, 11.161], [-0.0, 1.837, 13.295], [1.608, 0.909, 13.702], [1.719, 0.845, 10.517], [-1.579, 4.6, 11.153], [-1.586, 4.596, 13.079], [-0.0, 3.694, 13.702], [-0.0, 3.822, 10.517], [3.182, 1.823, 11.153], [3.182, 1.831, 13.079], [4.756, 0.909, 13.702], [4.645, 0.845, 10.517], [1.579, 4.6, 11.153], [1.586, 4.596, 13.079], [3.182, 3.674, 13.637], [3.182, 3.674, 10.6], [0.0, 1.831, 16.315], [0.0, 1.836, 18.448], [1.601, 0.894, 19.021], [1.576, 0.82, 15.426], [0.0, 1.843, 21.602], [0.0, 1.848, 23.565], [1.583, 0.909, 24.22], [1.594, 0.901, 20.979], [-1.578, 4.608, 16.194], [-1.497, 4.659, 18.171], [-0.0, 3.713, 18.955], [0.0, 3.76, 15.501], [-1.575, 4.587, 21.663], [-1.583, 4.582, 23.596], [-0.0, 3.677, 24.261], [0.0, 3.688, 20.929], [3.182, 1.819, 16.265], [3.182, 1.734, 18.377], [4.763, 0.894, 19.021], [4.788, 0.82, 15.426], [3.182, 1.821, 21.658], [3.182, 1.839, 23.61], [4.781, 0.909, 24.22], [4.77, 0.901, 20.979], [1.578, 4.608, 16.194], [1.497, 4.659, 18.171], [3.182, 3.716, 18.995], [3.182, 3.776, 15.519], [1.575, 4.587, 21.663], [1.583, 4.582, 23.596], [3.182, 3.687, 24.256], [3.182, 3.674, 21.107], [0.0, 1.831, 27.018], [0.0, 1.836, 29.15], [1.601, 0.894, 29.723], [1.576, 0.82, 26.128], [-1.578, 4.608, 26.897], [-1.497, 4.659, 28.873], [-0.0, 3.713, 29.657], [0.0, 3.76, 26.203], [3.182, 1.819, 26.968], [3.182, 1.734, 29.08], [4.763, 0.894, 29.723], [4.788, 0.82, 26.128], [1.578, 4.608, 26.897], [1.497, 4.659, 28.873], [3.182, 3.716, 29.697], [3.182, 3.776, 26.221]]}, "superlattice_after_relaxing": {"cell_A": [[6.364, 0.0, 0.0], [-3.182, 5.511, 0.0], [0.0, 0.0, 30.972]], "symbols": ["In", "N", "Al", "N", "Al", "N", "Al", "N", "Al", "N", "Al", "N", "Al", "N", "Al", "N", "Al", "N", "Al", "N", "Al", "N", "Al", "N", "Al", "N", "Al", "N", "Al", "N", "Al", "N", "In", "N", "Al", "N", "Al", "N", "Al", "N", "Al", "N", "Al", "N", "Al", "N", "Al", "N", "In", "N", "Ga", "N", "Ga", "N", "Ga", "N", "Ga", "N", "Ga", "N", "Ga", "N", "Ga", "N", "In", "N", "Ga", "N", "Ga", "N", "Ga", "N", "Ga", "N", "In", "N", "Ga", "N", "Ga", "N", "In", "N", "Ga", "N", "Ga", "N", "Ga", "N", "In", "N", "Ga", "N", "Ga", "N", "In", "N"], "positions_A": [[0.0, 1.848, 1.227], [0.0, 1.834, 3.353], [1.604, 0.907, 3.797], [1.721, 0.827, 0.616], [0.0, 1.832, 6.219], [0.0, 1.833, 8.115], [1.613, 0.905, 8.642], [1.6, 0.91, 5.668], [-1.566, 4.601, 1.292], [-1.574, 4.592, 3.183], [0.0, 3.681, 3.808], [0.0, 3.843, 0.578], [-1.601, 4.585, 6.214], [-1.606, 4.584, 8.081], [0.0, 3.697, 8.633], [0.0, 3.68, 5.676], [3.182, 1.802, 1.275], [3.182, 1.815, 3.172], [4.76, 0.907, 3.797], [4.643, 0.827, 0.616], [3.182, 1.843, 6.213], [3.182, 1.85, 8.08], [4.751, 0.905, 8.642], [4.764, 0.91, 5.668], [1.566, 4.601, 1.292], [1.574, 4.593, 3.183], [3.182, 3.667, 3.721], [3.182, 3.676, 0.835], [1.601, 4.585, 6.214], [1.606, 4.584, 8.081], [3.182, 3.672, 8.678], [3.182, 3.669, 5.609], [-0.0, 1.843, 11.146], [-0.0, 1.85, 13.257], [1.604, 0.897, 13.649], [1.722, 0.846, 10.506], [-1.579, 4.596, 11.134], [-1.588, 4.588, 13.03], [-0.0, 3.709, 13.671], [-0.0, 3.826, 10.492], [3.182, 1.829, 11.15], [3.182, 1.846, 13.058], [4.76, 0.897, 13.649], [4.642, 0.846, 10.506], [1.579, 4.596, 11.134], [1.588, 4.588, 13.03], [3.182, 3.695, 13.629], [3.182, 3.673, 10.573], [-0.0, 1.833, 16.296], [-0.0, 1.832, 18.451], [1.597, 0.893, 19.019], [1.6, 0.808, 15.489], [-0.0, 1.842, 21.586], [0.0, 1.85, 23.553], [1.58, 0.91, 24.187], [1.593, 0.9, 20.984], [-1.578, 4.604, 16.24], [-1.497, 4.651, 18.212], [-0.0, 3.701, 18.958], [-0.0, 3.78, 15.548], [-1.573, 4.587, 21.647], [-1.58, 4.585, 23.584], [0.0, 3.676, 24.228], [-0.0, 3.683, 20.937], [3.182, 1.839, 16.302], [3.182, 1.734, 18.411], [4.767, 0.893, 19.019], [4.764, 0.808, 15.489], [3.182, 1.816, 21.642], [3.182, 1.837, 23.6], [4.784, 0.91, 24.187], [4.771, 0.9, 20.984], [1.578, 4.604, 16.24], [1.497, 4.651, 18.212], [3.182, 3.713, 19.011], [3.182, 3.786, 15.539], [1.573, 4.587, 21.647], [1.58, 4.585, 23.584], [3.182, 3.689, 24.211], [3.182, 3.672, 21.123], [-0.0, 1.839, 26.99], [0.0, 1.842, 29.146], [1.625, 0.886, 29.641], [1.57, 0.828, 26.103], [-1.582, 4.611, 26.841], [-1.506, 4.656, 28.816], [0.0, 3.741, 29.587], [-0.0, 3.762, 26.177], [3.182, 1.835, 26.897], [3.182, 1.759, 29.01], [4.739, 0.886, 29.641], [4.794, 0.828, 26.103], [1.582, 4.611, 26.841], [1.506, 4.656, 28.816], [3.182, 3.725, 29.663], [3.182, 3.788, 26.177]]}, "run_times": ["r²SCAN+rVV10 relaxation of the 32-atom cell in our DFT code (32 atoms): 26 s on 16 vCPUs (AMD EPYC).", "HSE06 levels of the 32-atom cell in our DFT code (32 atoms): 38 s on 16 vCPUs (AMD EPYC).", "r²SCAN+rVV10 relaxation of a random cell of 256 atoms in our DFT code, 6 runs (256 atoms): 182 to 248 s each on 32 vCPUs (AMD EPYC, Intel Xeon).", "HSE06 levels of a random cell of 256 atoms in our DFT code, 6 runs (256 atoms): 16 to 20 s each on one H200."]}